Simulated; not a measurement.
{"formula": "VMn2Pd9", "space_group": "P4/mmm", "property": "relaxed structure and formation energy", "method": {"name": "r²SCAN", "program": "dft", "known_error": "On magnetic metals in our tests, it missed measured formation enthalpies by 0.08 eV per atom and volumes by 2% on average. Its competing phases and elements may have used any of our builds. Put on one zero, their energies agreed within 0.13 meV per atom in nine of ten, but about one magnetic run in fifty ended in another state."}, "notes": ["A learned potential took the relaxation's first steps, and DFT finished it. No distortion of lower symmetry was looked for, except any that an order of spins or orbitals brings, so the crystal may be unstable against one.", "The hull is built from a list of measured and predicted phases of these elements, in the same method. Most of those were relaxed by a learned potential and then loosely by DFT, which in a few left the potential's cell as it was.", "In our tests the cohesive energies of 22 transition metals missed by 0.4 eV per atom on average, and a compound carries its elements' errors in proportion.", "The states at the Fermi level are averaged over about 0.1 eV.", "A label such as Pd1 counts that element's sites, in the structure's order.", "The formation energy is relative to bcc V, antiferromagnetic δ-Mn (lower in r²SCAN than its usual form) and fcc Pd (ferromagnetic in r²SCAN, unlike the real metal; the moments lower that metal by about 10 meV per Pd atom).", "Our list of phases has no other structure of this formula, so none was compared.", "r²SCAN can give a metal moments that are too large, or that the real one lacks, and can choose the wrong order."], "structure": {"cell": {"a": 3.887, "c": 11.704}, "sites": [["V", "1a", 0, 0, 0], ["Mn", "2g", 0, 0, 0.3359], ["Pd", "1c", 0.5, 0.5, 0], ["Pd", "2e", 0, 0.5, 0.5], ["Pd", "2h", 0.5, 0.5, 0.3308], ["Pd", "4i", 0, 0.5, 0.1625]], "relaxed_in": "r²SCAN", "before_relaxation": {"source": "a calculated one from the Alexandria database", "space_group": "P4/mmm", "cell": {"a": 3.911, "c": 11.734}, "sites": [["V", "1a", 0, 0, 0], ["Mn", "2g", 0, 0, 0.3359], ["Pd", "1c", 0.5, 0.5, 0], ["Pd", "2e", 0, 0.5, 0.5], ["Pd", "2h", 0.5, 0.5, 0.3302], ["Pd", "4i", 0, 0.5, 0.1607]]}}, "values": {"formation_energy_eV_per_atom": -0.339, "energy_above_hull_meV_per_atom": 6, "cohesive_energy_eV_per_atom": 4.34, "band_gap_eV": 0.0, "states_at_fermi_level_per_eV_per_atom": 0.73, "unenhanced_sommerfeld_coefficient_mJ_per_K2_per_mol_of_atoms": 1.72, "density_g_per_cm3": 10.5, "volume_Å3_per_atom": 14.74, "magnetic_order": "ferrimagnetic", "kind_of_order_is_decided_in_this_method": true, "net_moment_μB_per_formula_unit": 7.94, "dimensions_of_bonding": 3, "is_polar": false, "nearest_neighbours_Å": {"Pd–Pd": 2.72, "V–Pd": 2.72, "Mn–Pd": 2.73}, "neighbours": {"V": "12 Pd (8 at 2.72 and 4 at 2.75 Å) [cuboctahedron]", "Mn": "12 Pd (4 at 2.73, 4 at 2.75 and 4 at 2.81 Å) [cuboctahedron]", "Pd1": "8 Pd at 2.72 Å and 4 V at 2.75 Å [cuboctahedron]", "Pd2": "4 Mn at 2.73 Å and 8 Pd (4 at 2.75 and 4 at 2.77 Å) [cuboctahedron]", "Pd3": "4 Mn at 2.75 Å and 8 Pd at 2.77 Å [cuboctahedron]", "Pd4": "2 V at 2.72 Å, 8 Pd (2 at 2.72, 4 at 2.75 and 2 at 2.77 Å) and 2 Mn at 2.81 Å [cuboctahedron]"}, "shortest_distances_of_other_pairs_Å": {"Mn–Mn": 3.84, "V–V": 3.89, "V–Mn": 3.93}, "lowest_mixture_of_other_formulas": [{"formula": "VMnPd6", "space_group": "P4/mmm", "share_of_atoms": 0.667, "formation_energy_eV_per_atom": -0.336, "structure_is_from": "Alexandria"}, {"formula": "MnPd3", "space_group": "I4/mmm", "share_of_atoms": 0.333, "formation_energy_eV_per_atom": -0.364, "structure_is_from": "the Materials Project"}], "energy_above_that_mixture_meV_per_atom": 6}, "notes_on_the_results": {"notes": ["The relaxed crystal is itself among the listed phases, one from Alexandria."]}, "run_times": {"relaxation_and_ground_state": ["The learned potential PET-OMat, first guess at the structure, which DFT may not use (12 atoms): 10 s on 4 vCPUs (AMD EPYC).", "r²SCAN single point, 5 runs (12 atoms, spin-polarised): from 13 s (50 k-points) to 46 s (256 k-points, light settings) on 4 vCPUs (AMD EPYC), summing to 2.5 min.", "r²SCAN single point, 13 runs (spin-polarised): from 16 s (12 atoms, 486 k-points) to 60 s (24 atoms, 128 k-points, light settings) on 16 vCPUs (AMD EPYC), summing to 6.2 min.", "r²SCAN relaxation (12 atoms, 200 k-points, spin-polarised, 5 steps): 84 s on 16 vCPUs (AMD EPYC).", "r²SCAN relaxation, 2 runs (12 atoms, 200 k-points, spin-polarised, 4 steps): 12 to 17 s each on 16 vCPUs (AMD EPYC).", "r²SCAN single point with band energies (12 atoms, 486 k-points, bands at 126 k-points, spin-polarised): 26 s on 16 vCPUs (AMD EPYC).", "Together these used 2.5 vCPU-hours."]}}